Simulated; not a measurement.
{"fragment": "Mo(N(CH3)2)4", "formula": "MoC8H24N4", "face": "tetragonal MoSi₂(112)", "about": "Part of a network of reactions for the thermal atomic layer deposition of MoSi2 on itself. The slab was cut from the crystal at rev-vdW-DF2's lattice (a = 3.215, c = 7.867 Å), and is 8.3 Å thick, with its lowest 57% of atoms held and Si outermost. In rev-vdW-DF2 it had the lowest surface energy of 19 endings of 9 low-index faces that aren't polar, each in its smallest cell, at chemical potentials midway between those of the film's equilibria with its two neighbouring solids. In rev-vdW-DF2's tests of this slab with Cl, CO and an adatom, a finer k-mesh than the energies' moved an energy of adsorption by up to 0.02 eV (1.8%), a wider cell (where the site was the same) by 0.03 eV (2.3%), and more held layers by 0.09 eV (7.4%), where the percentages are of those energies' mean size. Its outer atoms shift off their symmetric places, in patterns that lie within 0.02 eV a cell of one another. The film is taken to be this form of the crystal, though it may grow in another, or be amorphous.", "method": "Plane-wave PAW DFT. rev-vdW-DF2 made the structures and vibrations, from starts that learned potentials proposed, and r²SCAN+rVV10, optB88-vdW and RPBE are single points on those structures. optB88-vdW is close kin to rev-vdW-DF2, so their agreement shows little, and RPBE has no dispersion, so it binds large fragments too weakly. A star marks what is adsorbed. Each fragment is alone in its cell on a clean face, where a film that grows is crowded and rough. Energies are electronic, with no zero-point energy unless they say so. The slab is Mo32Si80, with its lowest 64 atoms held, in a cell of 1.65 nm² by 27.5 Å, with a dipole correction. Its k-mesh is 2×2 shifted for structures and 2×2 shifted for energies, which are extrapolated from a Gaussian smearing of 0.2 eV. Each energy had a search for lower electronic states. rev-vdW-DF2's also tested for a magnet, and the other methods have spin only where it found one. Free molecules and solids were relaxed in rev-vdW-DF2 too, in cells and meshes of their own, and each method has one cutoff for them and the slab. Atoms count as bonded within 1.22 times the sum of their covalent radii plus 0.1 Å, and hollows of different stacking aren't told apart. Wavenumbers are with the slab held still, so by the reduced mass the stretch of a bond to one of its atoms is too low, by up to about half where that atom is much the lighter.", "search": "The learned potential PET-MAD relaxed 112 starts, which were made by bringing the free molecule down onto the face, so a form that lies behind a barrier isn't among them. It then tried 96 changes to the lowest. Another learned potential relaxed 144 more starts. DFT relaxed 6 of the proposed structures. Its state came from none of those searches' starts, but from a second search or a saddle's descent.", "known_errors": ["Against 9 binding energies of H, O and small molecules on Ru, Rh and Ir, derived from measurements, the mean absolute error was 0.33 eV (29% of the mean size) in rev-vdW-DF2, 0.49 (43%) in r²SCAN+rVV10, 0.33 (29%) in optB88-vdW and 0.29 (25%) in RPBE. In rev-vdW-DF2, all of them were too strong. RPBE's error is mostly that of NH₃ and two alkanes, which it binds too weakly or not at all. In rev-vdW-DF2, 7 differences between them of over 0.2 eV (0.61 on average) were 25% off, and 100% had the right sign. So rev-vdW-DF2 missed our pass mark (0.2 eV and 25%, with differences under 50% off and 85% right in sign). Trends between faces are barely tested. No measured case had a halogen, a precursor or a large ligand, or was on Mo or a compound.", "In all 26 whole reactions that were checked against tabulated enthalpies (of metal halides, carbonyls and RuO₄), all four methods put the way from the gaseous precursor to the film too far uphill, by a mean 1.6 to 1.9 eV a molecule (47% to 57% of the mean size). Their spread doesn't show this error, and how it's shared among the steps is unknown.", "A random 75 early fragments were searched again, about three times as hard and from another seed. In rev-vdW-DF2 that found a state over 0.1 eV lower (3% of a mean formation energy) in 6 of them, by at most 0.8 eV. The larger ones among them had had about 50 to 65 starts on PET-MAD, where later ones have 112."], "adsorption_energy_eV": {"reaction": "Mo(N(CH3)2)4(g) → Mo(N(CH3)2)4*", "rev-vdW-DF2": -3.15, "r²SCAN+rVV10": -3.42, "optB88-vdW": -3.19, "RPBE": -0.29, "range": "3.13 eV, 125% of their mean size (0.27 eV without RPBE)", "signs": "agree"}, "formation_energy_eV": {"reaction": "Mo(solid) + 8 CH4(g) + 4 NH3(g) → Mo(N(CH3)2)4* + 10 H2(g)", "rev-vdW-DF2": 6.05, "r²SCAN+rVV10": 6.82, "optB88-vdW": 5.64, "RPBE": 10.64, "range": "5.00 eV, 69% of their mean size (1.18 eV without RPBE)", "signs": "agree"}, "desorption": {"about": "Whole, by detailed balance with an ideal gas, assuming that every collision sticks with no barrier, on 15 sites a nm². It may react sooner. The adsorbate's atoms vibrate harmonically on a rigid slab, with imaginary modes and those under 50 cm⁻¹ raised to that, which understates the entropy of what is loosely bound.", "°C": [200, 300, 400], "rev-vdW-DF2_zero_point_change_on_adsorbing_eV": 0.21, "free_energy_of_adsorption_at_10_Pa_eV": {"rev-vdW-DF2": [-1.16, -0.77, -0.38], "r²SCAN+rVV10": [-1.43, -1.04, -0.65], "optB88-vdW": [-1.2, -0.81, -0.43]}, "log10_rate_constant_per_s": {"rev-vdW-DF2": [-8.6, -3.1, 0.7], "r²SCAN+rVV10": [-11.5, -5.5, -1.3], "optB88-vdW": [-9.1, -3.5, 0.4], "range": [2.9, 2.4, 2.0]}, "unbound_at_this_structure_or_too_weakly_bound_for_a_rate_in": ["RPBE"]}, "in_rev-vdW-DF2": {"bonded": "Mo to 1 Mo and 3 Si; N to 1 Si (×2)", "bonds_to_the_slab_Å": {"Mo1–Mo(s)": [2.81], "Mo1–Si(s)": [2.87, 2.93, 3.13], "N24–Si(s)": [1.85], "N33–Si(s)": [1.84]}, "own_bonds_Å": {"Mo1–N6": 1.97, "C2–N6": 1.45, "N6–C7": 1.46, "Mo1–N15": 1.99, "C11–N15": 1.45, "N15–C16": 1.46, "Mo1–N24": 2.27, "C20–N24": 1.48, "N24–C25": 1.49, "Mo1–N33": 2.37, "C29–N33": 1.48, "N33–C34": 1.48}, "bader_charge_e": -0.61, "bader_charges_e": {"Mo1": 1.46, "C2": 0.31, "N6": -1.01, "C7": 0.33, "C11": 0.32, "N15": -1.0, "C16": 0.32, "C20": 0.3, "N24": -1.35, "C25": 0.29, "C29": 0.3, "N33": -1.35, "C34": 0.29}, "work_function_eV": {"clean": 4.59, "with_it": 3.38}, "d_band_centre_of_the_bonded_atoms_when_clean_eV": -0.28, "largest_move_of_a_slab_atom_Å": 0.37, "wavenumbers_cm-1": "51 67 68 84 98 121 131 141 151 163 179 196 206 228 239 252 255 266 275 282 287 294 299 308 313 315 325 335 351 356 383 395 401 456 468 514 525 533 538 882 887 918 922 997 1002 1005 1009 1039 1044 1066 1069 1087 1093 1095 1096 1116 1128 1129 1134 1193 1196 1200 1207 1368 1371 1376 1378 1389 1392 1398 1403 1404 1407 1414 1416 1419 1420 1425 1430 1433 1440 1443 1443 1451 1456 1459 1466 2853 2860 2875 2878 2886 2896 2901 2905 2908 2912 2915 2918 2966 2974 2985 2987 2996 3017 3030 3035 3042 3046 3056 3057", "poses_and_their_eV_above_it_on_the_structures_mesh": [["Mo to 1 Mo and 3 Si; N to 1 Si (×2)", 0.0], ["Mo to 3 Si; N to 1 Si (×3)", 0.35], ["N to 1 Si", 1.45]], "structure_Å": "Mo1 0.00 0.00 1.76; C2 2.47 -1.51 2.56; H3 3.26 -1.29 3.31; H4 2.44 -2.62 2.45; H5 2.77 -1.10 1.59; N6 1.18 -0.99 2.99; C7 0.88 -1.46 4.33; H8 1.54 -0.95 5.07; H9 1.07 -2.54 4.43; H10 -0.16 -1.25 4.61; C11 -2.38 1.57 3.00; H12 -2.88 1.24 2.09; H13 -2.33 2.67 2.97; H14 -3.01 1.29 3.87; N15 -1.06 0.98 3.13; C16 -0.54 1.33 4.45; H17 -0.69 2.40 4.67; H18 -1.10 0.77 5.23; H19 0.52 1.10 4.55; C20 -2.74 -1.59 2.39; H21 -3.25 -0.80 1.83; H22 -2.68 -1.32 3.46; H23 -3.33 -2.52 2.28; N24 -1.37 -1.80 1.87; C25 -0.88 -3.09 2.44; H26 -1.46 -3.93 2.02; H27 -1.01 -3.09 3.53; H28 0.18 -3.25 2.19; C29 2.78 1.63 2.68; H30 2.57 1.42 3.74; H31 3.36 0.80 2.26; H32 3.39 2.54 2.60; N33 1.51 1.81 1.94; C34 0.92 3.10 2.40; H35 1.55 3.95 2.07; H36 -0.09 3.23 2.01; H37 0.90 3.12 3.50; Mo(s) 0.23 0.01 -1.04; Si(s) -2.13 0.84 -0.37; Si(s) -1.28 -1.88 0.03; Si(s) 1.70 1.71 0.10"}, "doubts": ["Some of these results are doubtful; see the notes after them."], "notes_on_the_results": {"doubts": ["In DFT 1 of its 6 starts didn't stay whole, and the lowest of those became Mo(N(CH3)2)3* + N(CH3)2*, so this minimum may be a high and short-lived one, whose energy is no guide to how strongly the face binds it."]}, "run_times": ["a search for a fragment's poses with the learned potential PET-MAD (149 atoms): 2,435 s on 16 vCPUs (AMD EPYC).", "relaxations with a learned potential, and not DFT (149 atoms): 34 s on one shared H100.", "rev-vdW-DF2 relaxation of a slab, 7 runs (112 to 149 atoms): 64 to 1,428 s each on 16 vCPUs (AMD EPYC, Intel Xeon).", "rev-vdW-DF2 single point on a slab, with a search for lower electronic states, 3 runs (112 to 149 atoms): 41 to 676 s each on 16 vCPUs (AMD EPYC, Intel Xeon).", "r²SCAN+rVV10 single point on a slab, with a search for lower electronic states, 2 runs (112 to 149 atoms): 120 to 214 s each on 16 vCPUs (AMD EPYC, Intel Xeon).", "optB88-vdW single point on a slab, with a search for lower electronic states, 2 runs (112 to 149 atoms): 40 to 54 s each on 16 vCPUs (AMD EPYC).", "RPBE single point on a slab, with a search for lower electronic states, 2 runs (112 to 149 atoms): 30 to 36 s each on 16 vCPUs (AMD EPYC).", "rev-vdW-DF2 force constants of an adsorbate by finite differences in the DFT code, 7 runs (149 atoms): 626 to 2,624 s each on 16 vCPUs (AMD EPYC, Intel Xeon)."]}